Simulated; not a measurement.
{"formula": "ScRh4Ge6", "space_group": "I-42m", "property": "optical response and colour of a metal", "method": {"name": "r²SCAN", "program": "dft", "known_error": "In our tests on 21 metals, its reflectance near 633 nm missed the measured one by 4 percentage points in the median, but by 19 to 28 in copper, TiN and AuAl₂, and in an earlier test by 38 in VN."}, "notes": ["The spectrum is that of independent particles, without local fields or spin–orbit coupling. The free electrons' damping isn't calculated, but taken as 0.1 eV. The transitions between bands are smeared by 0.1 eV, and their lifetimes, which would smooth peaks and dips, are left out.", "A reflectance is a flat surface's at normal incidence, and the colour is that of its mirror reflection in daylight. They and ε are means over polarisations. The film is free-standing and has that mean ε, and the sunlight is AM1.5G. The sphere is far smaller than the wavelength, and a value for a range is a mean over photon energy.", "The lowest plasmon is taken as the first energy at which ε₁ rises through zero with an ε₂ under 2, or under 5 if that zero is sharp. The strongest peak of energy loss can lie far higher. Over 8 eV ε₁ often grazes zero, so the plasmon can be many eV wide, and another zero could have counted. Its energy hasn't been tested against measurement."], "values": {"unscreened_plasma_energy_of_free_electrons_eV": 2.77, "least_unscreened_plasma_energy_over_polarisations_eV": 2.17, "polarisation_of_plasmon_and_onset": "across c", "lowest_plasmon_eV": 18.91, "interband_onset_eV": null, "reflectance_percent": {"450 nm": 49, "550 nm": 49, "633 nm": 47, "650 nm": 47}, "permittivity_at_633_nm": {"ε1": 15, "ε2": 18}, "interband_ε2": {"0.5 eV": 36, "0.75 eV": 25, "1 eV": 20, "1.25 eV": 14, "1.5 eV": 14, "2 eV": 19, "3 eV": 18, "5 eV": 12}, "colour_CIELAB": {"L*": 75, "a*": -1, "b*": 0, "C*": 1}, "sunlight_absorbed_by_an_opaque_piece_percent": 52, "daylight_through_a_10_nm_film_percent": 21, "width_of_hyperbolic_range_eV": 0.0, "absorption_of_a_small_sphere_in_water_um2_per_um3": {"400 to 700 nm": 9.9, "700 to 1350 nm": 5.0}, "mean_interband_ε2_from_800_to_2500_nm": 20}, "structure": {"cell": {"a": 6.488, "c": 8.94}, "sites": [["Sc", "2a", 0, 0, 0], ["Rh", "8i", 0.1895, 0.1895, 0.4196], ["Ge", "4c", 0, 0.5, 0], ["Ge", "8i", 0.1586, 0.1586, 0.7032]], "relaxed_in": "r²SCAN", "starting_structure": "a calculated one from the Alexandria database"}, "ground_state": {"method": "r²SCAN", "program": "dft", "energy_above_hull_meV_per_atom": 65, "magnetic_order": "none"}, "notes_on_the_results": {"notes": ["The free electrons' plasma energy is 2.77 eV (3.0 across c and 2.2 along c). The plasmon is given for light polarised across c, where the crystal conducts best. That polarisation's ε₁ first rises through zero at 0.82 eV, but with an ε₂ of 22 that is too damped to count as a plasmon. The lowest zero that is sharp, or has little loss, is the plasmon at 18.91 eV.", "Up to 8 eV, the mean ε₂ of the transitions between bands has a local peak of 21 at 2.3 eV. For light polarised across c, the ε₂ of the transitions between bands is already over 1 at 0.3 eV, the lowest energy that is looked at, so no onset is given. A clear window, in which it stays under 1 just above the plasmon, is looked for only where the plasmon lies under 5 eV.", "At 633 nm, depending on the polarisation, it reflects 49% across c and 45% along c, a contrast of 4 points.", "The absorption of a small sphere of it in water has no strong, clear peak between 0.5 and 5 eV, but rises to 42 μm² per μm³ by 5 eV. The sphere's plasmon needs ε₁ near −3.5 and a small ε₂.", "From 4.70 eV to 5.32 eV, ε₁ is negative for one polarisation and positive for another, and that is the widest of several such stretches. But to count as hyperbolic it has to be larger in size than ε₂ in both, and no such range is 0.05 eV wide. Within that stretch it comes nearest at 4.97 eV, where ε is −1.6 + 12i across c and 1.6 + 12i along c."]}, "run_times": {"this_property": ["r²SCAN single point with independent-particle optics (11 atoms, 7×7×7 k-mesh, 164 bands, k·p interpolation between the k-points): 4.1 min on 4 vCPUs (Intel Xeon)."]}}